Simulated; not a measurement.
{"material": "TiNi₂Ga on AlGaAs₂(110)", "family": "metallic compounds on III–V and II–VI semiconductors", "design": {"semiconductor": "AlGaAs2", "face": "(110)", "contact": "TiNi2Ga"}, "name": "TiNi₂Ga on AlGaAs₂(110)", "semiconductor": "AlGaAs2", "semiconductor_face": "(110)", "contact": "TiNi2Ga", "contact_structure": "relaxed from COD 1522461", "contact_space_group": "Fm-3m", "spin": "none, so any magnetic order is left out", "terminating_element": null, "segregated_element": null, "method": "Periodic cells of alternating semiconductor and contact, each with two interfaces and its own orientation of the contact, which takes the strain. The learned potential PET-MAD chose each cell's endings and arrangement. Our DFT code then relaxed all but the semiconductor's middle in r²SCAN (PAW, 480 eV). A barrier joins r²SCAN's Fermi level to the bulk's HSE06 band edges through the electrostatic potential in that middle, with spin–orbit coupling in the valence edge. It and the interface energy are means of the cell's two interfaces. The interface energy is against the bulk semiconductor and the strained contact, whose strain energy is the learned potential's, at the chemical potentials given, which are in the middle of any range that is left free, and against the pure element for any added atoms. That with no reservoir has each cell at the potentials that favour it least, of those that the two crystals allow with the difference between the two mixed elements held as given. A relaxation has settled once its forces are under 0.12 eV/Å and the next step promises under 0.03 eV, or once they are under 0.35 eV/Å and two steps have gained under 0.03 eV.", "check_against_measurements": {"summary": "This method failed its comparison with measurements on such contacts. Against 47 published barriers of cleanly laid contacts on III–V crystals, nearly all pure metals and two on an antimony-covered face, it was 0.30 eV off (root mean square), and 0.19 eV too low on average. The difference between two contacts on one crystal was 0.22 eV off, which is worse than the 0.17 eV of predicting none, though the difference between two semiconductors under one metal did beat that. These compounds, the ordered alloys and interface energies are unchecked. So these values are this method's, and aren't known to be a real contact's.", "properties": {}}, "notes": ["with one cell, the barrier is that of the arrangement found, and another search could give a different one", "arsenic's chemical potential is against its layers as r²SCAN relaxed them, which lie much further apart than in grey arsenic", "every interface is clean and at 0 K; the search lets the outer 3 to 4 Å of each crystal mix, which for a reactive metal can take up most or all of the contact, as that may be only 11 Å thick", "the search is short and can miss the lowest arrangement, and the barriers have no image lowering or band bending", "the k-mesh is shifted to leave out the zone's centre, so states at a band's very edge aren't sampled; a negative barrier means that the Fermi level lies in the band, and its size is rough", "VASP supplied the band edges' small steps from the k-mesh to the true extrema, and the spin–orbit shift", "the two mixed elements' chemical potentials differ as the energies of formation of AlAs and GaAs do, or as nearly as the contact allows", "AlGaAs₂ is an ordered crystal, which stands for the alloy with equal parts", "a parent compound's calculated gap is 0.2 to 0.4 eV too narrow, so this crystal's is probably narrower than the real alloy's"], "electron_barrier_eV": 0.74, "hole_barrier_eV": 1.0, "hse06_band_gap_eV": 1.74, "interface_energy_J_per_m2": 0.61, "interface_energy_with_no_reservoir_J_per_m2": 1.4, "values_are": "means over the cells", "cells_without_a_result": 0, "barrier_standard_error_eV": 0.14, "barrier_standard_error_is": "from the 0.14 eV by which such a contact's cells usually scatter", "chemical_potentials_against_the_elements_eV": {"Al": -0.79, "Ga": -0.45, "As": -0.45, "Ti": -0.89, "Ni": -0.45}, "cells": [{"contact_face": "(110)", "contact_strains_percent": [-2.7, -2.9], "area_angstrom2": 45.5, "formula": "Al10As26Ga26Ni28Ti16", "electron_barrier_eV": 0.74, "hole_barrier_eV": 1.0, "interface_energy_J_per_m2": 0.61, "k_mesh": [4, 4, 1], "largest_force_eV_per_angstrom": 0.053, "relaxation_settled": true, "thickest_mixed_layer_angstrom": 0.3, "contact_atoms": 58, "contact_atoms_over_3.6_angstrom_from_the_semiconductors": 44, "structure_from_the_learned_potential": {"lattice_angstrom": [[4.015, 5.667, 0.0], [-4.015, 5.667, 0.0], [4.021, 0.001, 40.372]], "species": ["Ti", "Ti", "Ga", "Ga", "Ni", "Ni", "Ni", "Ni", "Ni", "Ni", "Ni", "Ni", "Ga", "Ga", "Ti", "Ti", "As", "As", "Ti", "As", "As", "Ga", "Ga", "Al", "Al", "As", "As", "Ga", "As", "Ga", "As", "Al", "Al", "As", "As", "Ga", "As", "Ga", "As", "Al", "Al", "As", "As", "Ga", "As", "Ga", "As", "Al", "Al", "As", "As", "Ga", "As", "Ga", "As", "As", "As", "Al", "Al", "Ga", "Ga", "As", "As", "Ti", "As", "As", "Ti", "Ti", "Ga", "Ga", "Ni", "Ni", "Ni", "Ni", "Ni", "Ni", "Ni", "Ni", "Ga", "Ga", "Ti", "Ti", "Ni", "Ni", "Ti", "Ti", "Ga", "Ga", "Ni", "Ni", "Ni", "Ni", "Ti", "Ti", "Ga", "Ga", "Ni", "Ni", "Ni", "Ni", "Ti", "Ti", "Ga", "Ga", "Ni", "Ni"], "cartesian_positions_angstrom": [[0.005, 1.588, -16.064], [0.004, 7.243, -16.016], [0.004, 4.406, -16.035], [0.004, 10.11, -15.937], [2.0, 8.719, -15.878], [-1.99, 8.72, -15.875], [2.012, 5.777, -15.868], [-2.005, 5.776, -15.863], [0.008, 2.911, -14.049], [0.008, 5.823, -14.029], [0.008, 8.559, -14.003], [0.009, 0.364, -13.89], [1.964, 7.238, -13.854], [-1.947, 7.238, -13.85], [-2.04, 4.41, -13.696], [2.055, 4.412, -13.696], [0.006, 4.371, -12.071], [0.007, 10.112, -12.077], [0.006, 1.75, -11.811], [2.069, 7.17, -10.148], [-2.057, 7.171, -10.146], [0.005, 5.767, -10.046], [0.006, 11.258, -9.816], [-2.063, 8.469, -8.057], [2.067, 8.469, -8.057], [0.002, 4.291, -8.057], [0.002, 9.796, -7.949], [4.015, 5.667, -6.022], [-2.007, 7.089, -6.022], [0.0, 5.667, -6.022], [2.007, 7.089, -6.022], [2.007, 2.833, -4.015], [2.007, 8.5, -4.015], [0.0, 9.911, -4.015], [0.0, 4.245, -4.015], [4.015, 5.667, -2.007], [-2.007, 7.089, -2.007], [0.0, 5.667, -2.007], [2.007, 7.089, -2.007], [-2.007, 8.5, 0.0], [2.007, 8.5, 0.0], [0.0, 9.911, 0.0], [0.0, 4.245, 0.0], [4.015, 5.667, 2.007], [-2.007, 7.089, 2.007], [0.0, 5.667, 2.007], [2.007, 7.089, 2.007], [-2.007, 8.5, 4.015], [2.007, 8.5, 4.015], [0.0, 9.911, 4.015], [0.0, 4.245, 4.015], [4.015, 5.667, 6.022], [-2.007, 7.089, 6.022], [0.0, 5.667, 6.022], [2.007, 7.089, 6.022], [-0.003, 9.799, 7.95], [-0.003, 4.294, 8.06], [-2.068, 8.471, 8.057], [2.062, 8.47, 8.058], [0.0, 11.267, 9.812], [-0.003, 5.77, 10.048], [2.06, 7.173, 10.152], [-2.063, 7.175, 10.152], [-0.004, 1.74, 11.817], [-0.0, 10.11, 12.075], [0.004, 4.367, 12.069], [2.048, 4.409, 13.694], [-2.046, 4.408, 13.697], [-1.953, 7.236, 13.856], [1.958, 7.235, 13.858], [0.004, 0.358, 13.891], [0.002, 8.559, 13.998], [0.002, 5.821, 14.026], [0.001, 2.909, 14.047], [2.008, 5.773, 15.865], [-2.009, 5.773, 15.865], [-1.994, 8.72, 15.877], [1.995, 8.719, 15.877], [0.0, 10.106, 15.942], [0.0, 4.406, 16.036], [-0.0, 7.241, 16.017], [0.0, 1.585, 16.064], [0.005, 2.998, 18.171], [0.004, 8.684, 18.09], [2.014, 4.416, 18.056], [-2.006, 4.415, 18.057], [2.007, 7.247, 18.051], [-1.997, 7.247, 18.051], [0.005, 5.822, 18.146], [0.006, 11.497, 18.126], [2.013, 5.828, 20.185], [-2.002, 5.828, 20.185], [0.006, 1.583, 20.199], [0.006, 7.25, 20.175], [0.006, 4.416, 20.207], [0.007, 10.083, 20.169], [2.014, 8.672, 20.188], [-2.001, 8.673, 20.187], [0.011, 3.018, 22.284], [0.01, 8.665, 22.202], [2.014, 4.416, 22.316], [-1.994, 4.416, 22.316], [2.023, 7.248, 22.322], [-2.002, 7.248, 22.321], [0.01, 5.831, 22.253], [0.012, 11.489, 22.232]]}, "structure_relaxed_in_r2scan": {"lattice_angstrom": [[4.015, 5.667, 0.0], [-4.015, 5.667, 0.0], [4.019, -0.006, 40.371]], "species": ["Ti", "Ti", "Ga", "Ga", "Ni", "Ni", "Ni", "Ni", "Ni", "Ni", "Ni", "Ni", "Ga", "Ga", "Ti", "Ti", "As", "As", "Ti", "As", "As", "Ga", "Ga", "Al", "Al", "As", "As", "Ga", "As", "Ga", "As", "Al", "Al", "As", "As", "Ga", "As", "Ga", "As", "Al", "Al", "As", "As", "Ga", "As", "Ga", "As", "Al", "Al", "As", "As", "Ga", "As", "Ga", "As", "As", "As", "Al", "Al", "Ga", "Ga", "As", "As", "Ti", "As", "As", "Ti", "Ti", "Ga", "Ga", "Ni", "Ni", "Ni", "Ni", "Ni", "Ni", "Ni", "Ni", "Ga", "Ga", "Ti", "Ti", "Ni", "Ni", "Ti", "Ti", "Ga", "Ga", "Ni", "Ni", "Ni", "Ni", "Ti", "Ti", "Ga", "Ga", "Ni", "Ni", "Ni", "Ni", "Ti", "Ti", "Ga", "Ga", "Ni", "Ni"], "cartesian_positions_angstrom": [[0.003, 1.6, -16.046], [0.003, 7.24, -15.978], [0.003, 4.423, -16.047], [0.003, 10.103, -15.909], [1.996, 8.74, -15.926], [-1.989, 8.74, -15.926], [2.024, 5.767, -15.88], [-2.018, 5.767, -15.879], [0.003, 2.935, -14.082], [0.003, 5.809, -14.001], [0.003, 8.534, -13.966], [0.003, 0.401, -13.881], [1.966, 7.25, -13.893], [-1.96, 7.25, -13.893], [-2.053, 4.414, -13.703], [2.059, 4.414, -13.703], [0.004, 4.34, -12.054], [0.003, 10.165, -12.072], [0.001, 1.794, -11.814], [2.063, 7.153, -10.125], [-2.06, 7.152, -10.125], [0.001, 5.766, -10.057], [0.002, 11.251, -9.805], [-2.068, 8.469, -8.063], [2.07, 8.469, -8.063], [0.001, 4.297, -8.05], [0.001, 9.794, -7.931], [4.015, 5.667, -6.022], [-2.007, 7.089, -6.022], [0.0, 5.667, -6.022], [2.007, 7.089, -6.022], [2.007, 2.833, -4.015], [2.007, 8.5, -4.015], [0.0, 9.911, -4.015], [0.0, 4.245, -4.015], [4.015, 5.667, -2.007], [-2.007, 7.089, -2.007], [0.0, 5.667, -2.007], [2.007, 7.089, -2.007], [-2.007, 8.5, 0.0], [2.007, 8.5, 0.0], [0.0, 9.911, 0.0], [0.0, 4.245, 0.0], [4.015, 5.667, 2.007], [-2.007, 7.089, 2.007], [0.0, 5.667, 2.007], [2.007, 7.089, 2.007], [-2.007, 8.5, 4.015], [2.007, 8.5, 4.015], [0.0, 9.911, 4.015], [0.0, 4.245, 4.015], [4.015, 5.667, 6.022], [-2.007, 7.089, 6.022], [0.0, 5.667, 6.022], [2.007, 7.089, 6.022], [-0.001, 9.794, 7.931], [-0.002, 4.297, 8.05], [-2.071, 8.469, 8.063], [2.067, 8.468, 8.063], [-0.002, 11.252, 9.805], [-0.003, 5.764, 10.058], [2.058, 7.152, 10.125], [-2.064, 7.153, 10.125], [-0.003, 1.788, 11.815], [-0.001, 10.162, 12.073], [-0.001, 4.336, 12.055], [2.055, 4.41, 13.702], [-2.057, 4.41, 13.703], [-1.964, 7.246, 13.892], [1.962, 7.247, 13.893], [-0.001, 0.396, 13.884], [-0.001, 8.531, 13.968], [-0.001, 5.806, 14.004], [-0.001, 2.93, 14.083], [2.021, 5.763, 15.879], [-2.021, 5.763, 15.879], [-1.992, 8.735, 15.926], [1.993, 8.735, 15.926], [-0.0, 10.099, 15.912], [0.0, 4.418, 16.049], [0.0, 7.236, 15.978], [0.001, 1.595, 16.047], [0.001, 2.997, 18.178], [0.001, 8.687, 18.042], [2.01, 4.422, 18.072], [-2.006, 4.421, 18.072], [2.001, 7.251, 18.054], [-1.998, 7.251, 18.054], [0.002, 5.821, 18.15], [0.002, 11.5, 18.094], [2.012, 5.828, 20.186], [-2.003, 5.828, 20.186], [0.005, 1.583, 20.197], [0.004, 7.249, 20.174], [0.005, 4.414, 20.222], [0.005, 10.08, 20.15], [2.012, 8.676, 20.186], [-2.002, 8.677, 20.186], [0.005, 3.021, 22.33], [0.005, 8.664, 22.194], [2.013, 4.421, 22.3], [-2.001, 4.421, 22.3], [2.021, 7.25, 22.317], [-2.01, 7.25, 22.316], [0.005, 5.832, 22.279], [0.005, 11.487, 22.222]]}}], "notes_on_the_results": {"notes": ["the search could add or remove atoms at the chemical potentials given, as if from a reservoir, and the interface energy includes what that gained; had the two crystals been their only source, with pure elements left over or the alloy's proportions shifted, the same cells would give 1.40 J/m², or less if those elements reacted in turn"]}, "run_times": ["structure search with the learned potential PET-MAD, 3 runs (106 to 175 atoms): 350 to 812 s each on 16 vCPUs (AMD EPYC, Intel Xeon).", "r²SCAN relaxation in our DFT code (106 atoms): 78 s on 16 vCPUs (AMD EPYC).", "r²SCAN single point in our DFT code (106 atoms): 361 s on 16 vCPUs (AMD EPYC)."]}